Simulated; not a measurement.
{"formula": "BaAg2SnSeS3", "space_group": "P1", "property": "point defect", "of": {"defect": "Sn vacancy"}, "method": {"name": "HSE06 supercell at one k-point, with the atoms held where r²SCAN+rVV10 left them after a search in PBEsol, and corrected for its size", "program": "VASP 6.6.1, with our DFT code for the band gap and the permittivities, our DFT code for the step to the valence-band top, and pydefect 0.10.1 for the correction", "known_error": "This sort of defect wasn't checked systematically, but donors' levels deeper than 0.1 eV were 0.3 eV from measured ones on average, and anion vacancies' 0.5 eV; it binds localised holes less deeply than our study in r²SCAN, by up to 2 eV in the widest gaps. Any check of this hybrid's levels against measurement, here or in the notes, used r²SCAN's step from the supercell's highest filled level to the valence-band top. None was repeated with the hybrid's own step, which is used here. That step is calculated in our DFT code, and is taken to be the same in VASP."}, "notes": ["Charges from +2 to −4 were calculated, in a supercell of 48 atoms whose images lie 10.9 Å apart. There, at one mean-value k-point, away from Γ, VASP relaxed 57 defect structures with PBEsol, and then, with r²SCAN+rVV10, the best at each charge that the defect held. A relaxation stops, often at its first step in the second functional, once it is predicted to gain under 4 meV more in the first or 8 meV in the second, and that gain is counted. One that runs out of steps may have up to 50 meV left. The size correction (after Kumagai and Oba) uses a static permittivity of 10.1 to 14.6 by axis.", "At a charge of −2 or above, the vacancy's holes can bond the anions around it in many ways. So further starting structures brought those anions together, or moved one towards the empty site. The most promising new structures, if any, were also relaxed in r²SCAN+rVV10, and count where it finds them clearly lower. A still lower one isn't ruled out.", "Only the nearest neighbours are listed, so longer bonds may be left out.", "A shallow level's depth isn't the hybrid's own, since the model takes its mass and permittivity from the study in r²SCAN.", "The remaining notes are on the crystal's structure and ground state.", "r²SCAN+rVV10 puts Cu's and Ag's filled d levels too high, so such a compound's gap is typically 0.6 to 1.1 eV too narrow, and can close."], "caution": "Some of these results are doubtful; see the notes after them.", "structure": {"cell": {"a": 6.4, "b": 6.44, "c": 6.487, "alpha": 115.2, "beta": 111.86, "gamma": 101.19}, "sites": [["Ag", "1a", 0, 0, 0], ["Ag", "1a", 0.3861, 0.356, 1.0005], ["Ba", "1a", 0.7019, 0.1931, 0.512], ["Sn", "1a", 0.1956, 0.6853, 0.4907], ["Se", "1a", 0.2312, 0.7214, 0.9069], ["S", "1a", 0.1741, 0.0612, 0.5101], ["S", "1a", 0.5612, 0.6531, 0.4849], ["S", "1a", 0.8306, 0.3162, 0.105]], "relaxed_in": "r²SCAN+rVV10", "starting_structure": "a calculated one from the Open Quantum Materials Database"}, "values": {"host_band_gap_eV": 1.21, "stable_charges": [0, -1, -2], "further_charges_may_be_stable": true, "transition_levels": [{"charges": "0/-1", "above_valence_band_eV": null, "below_conduction_band_eV": null}, {"charges": "-1/-2", "above_valence_band_eV": 0.17, "below_conduction_band_eV": 1.04, "kind": "shallow acceptor"}]}, "ground_state": {"method": "r²SCAN+rVV10", "program": "our DFT code", "energy_above_hull_meV_per_atom": 4, "magnetic_order": "none"}, "notes_on_the_results": {"notes": ["VASP then ran HSE06 on six of the defect's structures and on the perfect cell, with the atoms held. Those are the states that were stable in r²SCAN or might become so. The valence-band top is the perfect cell's highest level, moved by HSE06's own step from its k-point to the true top, and the gap of 1.2 eV is HSE06's by our DFT code. These values leave out spin–orbit coupling, which hardly changes the ground state's gap. The step from the perfect cell's highest filled level to the valence-band top is 0.84 eV, by two HSE06 runs in our DFT code on r²SCAN+rVV10's structures: the perfect supercell at its one k-point, and the crystal's own cell on a k-mesh. Having only one k-point shifts that level, usually downwards through the exact exchange, and counting the step from it cancels that error.", "A hybrid can put a charge's structures and spins in another order than r²SCAN+rVV10 does, and tends to favour bonds between anions. So any other one that r²SCAN+rVV10 had relaxed was to be repeated too, if by r²SCAN+rVV10's differences of energy it would come within 0.2 eV of being stable in HSE06, within 0.5 eV at a charge that HSE06 hadn't yet run, or within 0.8 eV where it has more such bonds than r²SCAN+rVV10's choice. That added two runs, at a charge of +2 and 0, but none of them changes the stable states.", "As the Fermi level rises through the gap, the defect's charge goes from 0 to −1, then −2. (0/−1) isn't settled: at a charge of 0, its hole might trap itself in so polar a crystal, and no distortion that would trap it was calculated. (−1/−2) is shallow: no deeper state of its hole was found, and a hydrogen-like model with a calculated band mass of 0.44 free-electron masses binds it by roughly 0.17 eV. It isn't known whether the defect can turn positive.", "Counting from the valence-band top, the study from r²SCAN+rVV10's energies, in the same gap, has (0/−1) not settled; (−1/−2) at 0.13 eV. That study's energy at a charge of −1 isn't plain r²SCAN's, whose self-interaction tends to spread a carrier. The trapped hole's energy is taken from its orbital, as calculated in the same structure without that carrier.", "At a charge of −2, one Ag atom nearby moves 3.9 Å, into the empty site, and then has 2 S at 2.37 Å, and one S and one Se have formed a bond of 2.27 Å.", "These further numbers aren't settled. By HSE06's own states, at +1, 0, −1, −2 and −4, (0/−1) lies 0.04 eV inside the valence band."]}, "run_times": {"this_property": ["Our DFT code, r²SCAN single point (8 atoms, 4×4×4 k-mesh): 13 s on 4 vCPUs (AMD EPYC).", "Our DFT code, r²SCAN single point (8 atoms, 6×6×6 k-mesh): 13 s on 16 vCPUs (AMD EPYC).", "Our DFT code, r²SCAN single point with band energies (8 atoms, 5×5×5 k-mesh, bands at 373 k-points): 24 s on 16 vCPUs (AMD EPYC).", "Our DFT code, r²SCAN single point with band energies, 2 runs (8 atoms, 5×5×5 k-mesh): 21 s (bands at 15 k-points) and 25 s (bands at 30 k-points) on 4 vCPUs (AMD EPYC).", "Our DFT code, HSE06 single point with band energies (8 atoms, 100 k-points, bands at 2 k-points): 5.1 min on 16 vCPUs (AMD EPYC).", "Our DFT code, r²SCAN single point with band energies (8 atoms, 5×5×5 k-mesh, bands at 4 k-points): 26 s on 4 vCPUs (AMD EPYC).", "Our DFT code, r²SCAN DFPT Γ-point phonons, permittivity and Born charges with their ground state (8 atoms, 5×5×5 k-mesh, further k-points of its own for the field's response): 73 s on 16 vCPUs (AMD EPYC).", "pydefect, finite-size charge corrections, 62 runs: 2 to 5 s each on 4 vCPUs (AMD EPYC), summing to 2.5 min.", "Our DFT code, HSE06 single point of the perfect supercell for the step to the valence-band top (48 atoms, 1 k-point): 46 s on 16 vCPUs (Intel Xeon).", "Our DFT code, HSE06 single point with band edges for the step to the valence-band top (8 atoms, 125 k-points): 68 s on 16 vCPUs (Intel Xeon).", "Its runs, timed or not, include those on the perfect crystal, and the semilocal search for the defect's structures."]}}